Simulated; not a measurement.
{"formula": "Ba8RhPd5", "space_group": "I-4", "property": "plasma frequency and Fermi velocity", "method": {"name": "r²SCAN", "program": "The DFT code and BoltzTraP2 26.3.1", "known_error": "In our tests on 28 metals, its plasma frequencies missed the measured ones by 13% in the median and were mostly too high, most of all in the magnets Fe and FeSn, at 1.7 and 2.6 times the measured."}, "notes": ["BoltzTraP2 interpolated the bands from 537 irreducible k-points. The sums over the Fermi surface are at 300 K, without spin–orbit coupling. The plasma frequency is Drude's, unscreened. All electrons are taken to have one mean free path λ, which isn't calculated. Correlations that make electrons heavier are left out."], "structure": {"cell": {"a": 9.717, "c": 9.823}, "sites": [["Ba", "8g", 0.0588, 0.3047, 0.9391], ["Ba", "8g", 0.0637, 0.1855, 0.3097], ["Rh", "2a", 0, 0, 0], ["Pd", "2c", 0, 0.5, 0.25], ["Pd", "8g", 0.1222, 0.2473, 0.624]], "relaxed_in": "r²SCAN", "starting_structure": "a calculated one from the Alexandria database"}, "values": {"plasma_frequency_eV": 2.15, "rms_fermi_velocity_1e5_m_per_s": 3.03, "resistivity_times_mean_free_path_1e-16_ohm_m2": 34.2, "lowest_plasma_frequency_eV": 2.11, "highest_plasma_frequency_eV": 2.18, "resistivity_times_mean_free_path_along_best_axis_1e-16_ohm_m2": 33.6, "resistivity_times_mean_free_path_along_worst_axis_1e-16_ohm_m2": 35.6}, "ground_state": {"method": "r²SCAN", "program": "dft", "energy_above_hull_meV_per_atom": 33, "magnetic_order": "none"}, "notes_on_the_results": {"notes": ["The plasma frequency is 2.18 eV in the ab plane and 2.11 along c, with a root mean square of 2.15. On their own k-mesh, these sums have 0.64 states per eV and atom at the Fermi level.", "The resistivity times λ is 33.6 × 10⁻¹⁶ Ω m² in the ab plane and 35.6 along c, with a harmonic mean of 34.2."]}, "run_times": {"this_property": ["r²SCAN single point with band energies, 7 runs (14 atoms, 96 k-points): from 14 s (bands at 75 k-points) to 76 s (bands at 320 k-points) on 16 vCPUs (AMD EPYC), summing to 5.6 min.", "BoltzTraP2, band interpolation and Boltzmann transport, 4 runs (14 atoms, 6 bands): from 2 s (32 irreducible k-points) to 4 s (537 irreducible k-points) on 4 vCPUs (AMD EPYC), summing to 10 s.", "Together these used 90 vCPU-minutes."]}}